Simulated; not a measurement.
{"material": "amorphous SiO₂/largely crystalline HfO₂ with an oxide layer of 50% Be and 50% Nb, at 10.9×10¹⁴ cations/cm²", "family": "thinner and thicker dipole layers between amorphous silica and largely crystalline hafnia", "design": {"dopant": "Nb", "codopant": "Be", "share": 50, "cations": 12}, "added_cations_1e14_per_cm2": {"Be": 5.44, "Nb": 5.44}, "method": "Learned potentials made this structure. NEP89 quenched the two films, and PET-MAD relaxed them, and then, with every mass set to 25 u, melted the middle of the stack at 5000 K, held it at 3200 K for 4.5 ps, cooled it to 1400 K in 9 ps and then to 100 K, and relaxed it. r²SCAN at 500 eV (PAW, Γ point, dipole correction) then relaxed it for up to 12 steps, towards 0.12 eV/Å. Atoms tagged 0 stayed where the potentials put them, and those tagged 2 moved as one body. The undoped stacks' and crystalline oxides' values were calculated beforehand in the DFT code, with the same PAW files. A threshold shift is the vacuum step of a blank, which is the same stack with a layer of HfO₂, less this stack's. The blank's layer has as many cations as this one. What HSE06 adds to the blank is taken from a blank with eight. No cell was tested for whether bonds still join the silica to the hafnia.", "check_against_measurements": "At this dose the method failed its check. With La, Al and Y, mean shifts from the blank were 0.37 V off, where predicting no shift gives 0.29, though the three came out in the measured order. From the stack with no layer, which wasn't the check's zero, they were 0.20 V off. The measured values were interpolated or scaled from other doses, and the other elements and quantities are unchecked at this one. No measured shift was compared for Be. No measured shift was compared for Nb.", "limits": "There is no silicon channel, gate metal or fixed charge, and the layer was put at the interface by hand. The potentials have no explicit long-range electrostatics. PET-MAD's energies favour large dipoles more than r²SCAN's do, so it probably exaggerates differences between layers. The slab's free faces can set its gap. The melt's height is fixed by an assumed volume for each oxide, which the added thickness mostly repeats.", "note": "This is one small glass. Its step scatters from glass to glass by 0.6 to 1.2 V, depending on the layer, so only the mean of many is a prediction. A state's shares are as the DFT code divides it among the atoms, and another division would give other shares.", "zero_of_the_shifts": "The blank only adds HfO₂ to HfO₂, which should shift nothing, yet its vacuum step lies 0.41 ± 0.05 V from that of the stack with no layer, for an unknown cause. So the zero of these shifts is unsure by about that much, and those from the blank were mostly more negative than the measured ones. This layer's mean shift is negative from the blank and positive from the stack with no layer, so the calculation doesn't show which way it moves a threshold.", "threshold_shift_of_all_cells_V": {"mean": -0.128, "standard_error": 0.07, "cells": 126, "mean_from_the_stack_with_no_layer": 0.292}, "r2SCAN": {"vacuum_step_hafnia_less_silica_eV": -1.471, "slab_gap_eV": 2.546, "highest_filled_state_shares": {"O": 0.94, "Si": 0.02, "Hf": 0.0, "Nb": 0.0, "Be": 0.03}, "lowest_empty_state_shares": {"O": 0.32, "Si": 0.01, "Hf": 0.02, "Nb": 0.63, "Be": 0.01}, "threshold_shift_V": 0.003, "largest_force_left_eV_per_angstrom": 0.064, "dopants": {"Be": {"effective_coordination_number": 3.16, "oxygen_bond_angstrom": 1.57, "share_of_its_oxygens_on_Si": 0.44, "share_of_its_oxygens_on_Hf": 0.25}, "Nb": {"effective_coordination_number": 4.49, "oxygen_bond_angstrom": 1.916, "share_of_its_oxygens_on_Si": 0.26, "share_of_its_oxygens_on_Hf": 0.52}}, "Si_O_Si_bridges": 42, "oxygens_on_one_Si": 12, "O_O_bonds": 0}, "structure_from_the_learned_potentials": {"cell_angstrom": [10.5, 10.5, 30.0], "elements": "O O Si O O O O O O O Si O O O Si Si O O Si Si O O Si Si O O Si O Si Si O Si Si Si Si Si O Si Si O Si O Si O O O O O Si O O O O O O Si O O O O O O O Si O O Si O O O O O O Hf Hf Hf O O O Hf O O O O O Hf O O O Hf Hf Hf O O O Hf O O O O O Hf O O O O O O O Hf O O O O Hf O Hf O O Hf Hf O O O Hf O O O O O Hf O Hf Hf Hf Hf O Hf O O O Hf O Hf O O Nb Be Be Be O O O Nb O O O Nb Be Be O O O O Nb O O Nb O O O Be O O O Nb O", "tags": "101000101101001011110110100000111000111111111010111100001000001000010111221122212111221111121222212112122121221211111212211122222221111211122221111111111111111111111111111111111", "positions_angstrom": [[8.691, 8.455, 10.304], [10.096, 2.97, 6.239], [0.403, 0.13, 11.543], [10.276, 7.886, 8.362], [8.275, 9.634, 7.718], [0.673, 5.413, 7.48], [8.319, 5.269, 10.42], [6.567, 9.819, 5.574], [1.213, 6.208, 9.882], [3.354, 7.106, 14.755], [7.968, 6.648, 6.588], [6.78, 5.554, 13.288], [10.433, 0.871, 7.783], [6.603, 4.826, 8.58], [7.234, 6.974, 13.871], [10.237, 1.318, 6.228], [5.671, 3.254, 13.861], [10.08, 1.454, 11.888], [8.48, 1.872, 11.862], [1.473, 4.918, 10.834], [8.426, 7.992, 5.732], [3.608, 1.657, 11.277], [6.65, 4.005, 12.797], [3.906, 7.888, 8.138], [4.069, 7.334, 12.136], [9.047, 0.356, 5.604], [1.273, 0.52, 8.614], [5.052, 3.951, 6.758], [8.095, 9.594, 6.106], [8.754, 8.41, 8.67], [6.106, 4.203, 11.256], [4.983, 7.942, 10.989], [3.193, 2.522, 9.946], [2.573, 0.771, 6.074], [4.541, 2.48, 7.209], [5.128, 10.182, 6.239], [0.926, 6.066, 14.733], [0.89, 6.55, 13.138], [9.103, 8.112, 11.841], [9.962, 6.812, 12.368], [6.692, 5.314, 10.165], [5.626, 9.343, 11.456], [2.11, 6.559, 15.735], [2.743, 4.029, 10.354], [1.734, 5.442, 12.341], [2.347, 10.496, 7.51], [5.558, 0.427, 13.55], [4.578, 6.407, 7.989], [9.214, 3.935, 10.15], [0.106, 4.059, 10.956], [6.077, 6.776, 10.488], [8.351, 2.604, 10.43], [7.896, 7.128, 8.157], [5.435, 1.147, 6.921], [3.135, 2.264, 6.413], [9.962, 4.317, 7.201], [7.776, 8.04, 12.777], [4.354, 2.448, 8.815], [2.32, 7.533, 7.899], [6.473, 6.124, 6.23], [8.878, 5.3, 6.478], [1.109, 0.936, 5.394], [4.112, 8.357, 9.652], [0.96, 6.769, 8.374], [9.624, 3.639, 8.648], [4.681, 8.892, 7.124], [5.628, 5.337, 7.381], [1.875, 1.874, 9.267], [3.78, 10.468, 5.315], [10.097, 9.361, 12.245], [2.269, 2.21, 18.941], [0.801, 10.244, 10.003], [5.76, 5.694, 22.675], [7.015, 2.192, 24.256], [8.779, 4.003, 19.213], [3.445, 0.534, 19.424], [8.483, 5.696, 22.861], [5.76, 2.192, 22.674], [5.723, 0.443, 24.631], [3.305, 7.127, 19.101], [5.721, 7.449, 24.63], [3.27, 5.604, 16.527], [2.64, 9.117, 19.183], [9.962, 5.698, 19.276], [0.468, 3.944, 24.622], [9.599, 7.444, 23.149], [10.27, 9.088, 19.051], [7.137, 7.392, 20.716], [4.602, 0.419, 21.054], [6.03, 2.343, 20.548], [0.147, 9.132, 16.862], [7.017, 9.191, 24.256], [0.157, 9.312, 14.966], [3.235, 2.195, 22.87], [5.763, 9.189, 22.673], [9.597, 3.944, 23.148], [0.469, 0.444, 24.623], [9.007, 4.374, 17.086], [8.485, 9.193, 22.862], [4.742, 5.519, 18.799], [1.996, 3.35, 16.736], [4.347, 7.447, 23.16], [2.248, 5.378, 18.96], [8.164, 7.442, 24.679], [2.909, 3.944, 24.682], [4.616, 7.474, 20.677], [5.721, 3.946, 24.631], [1.93, 3.832, 21.039], [8.162, 3.944, 24.675], [1.76, 9.193, 24.256], [9.861, 3.803, 20.97], [0.467, 7.444, 24.623], [5.128, 9.942, 18.773], [10.228, 2.417, 18.807], [5.924, 5.661, 20.459], [1.894, 0.451, 20.799], [0.891, 2.256, 20.604], [0.511, 5.688, 22.666], [7.221, 4.064, 20.508], [1.761, 5.692, 24.255], [7.016, 5.694, 24.256], [9.955, 7.558, 21.089], [7.124, 0.493, 20.764], [4.803, 3.993, 21.097], [9.598, 0.445, 23.15], [3.232, 9.197, 22.87], [2.908, 0.445, 24.685], [3.233, 5.696, 22.869], [0.507, 2.192, 22.668], [8.164, 0.443, 24.678], [4.349, 0.445, 23.162], [9.797, 0.553, 20.84], [8.795, 7.47, 19.465], [1.028, 9.071, 20.595], [6.068, 9.239, 20.514], [4.349, 3.946, 23.159], [9.128, 7.53, 17.325], [3.484, 3.808, 18.133], [5.133, 10.355, 15.993], [0.51, 9.189, 22.668], [8.481, 2.193, 22.862], [1.762, 2.194, 24.254], [2.907, 7.444, 24.683], [0.949, 5.48, 20.615], [6.306, 5.55, 16.257], [7.231, 1.732, 15.834], [4.884, 6.686, 15.993], [5.04, 9.746, 14.555], [6.382, 10.346, 12.264], [3.271, 7.946, 13.287], [7.663, 0.54, 11.987], [7.681, 9.243, 19.167], [7.517, 5.864, 18.667], [8.595, 0.446, 19.332], [1.975, 7.252, 20.68], [5.958, 7.719, 14.666], [3.703, 9.41, 13.802], [5.501, 1.949, 15.294], [0.794, 9.263, 13.57], [5.085, 9.558, 17.296], [1.585, 7.584, 16.871], [4.708, 2.279, 19.069], [9.972, 2.038, 15.915], [1.64, 0.062, 12.624], [8.198, 5.947, 16.761], [8.03, 3.11, 12.863], [9.035, 0.21, 17.386], [3.555, 0.646, 12.935], [4.718, 2.98, 16.571], [4.702, 7.957, 17.316], [1.405, 0.254, 17.189], [8.654, 1.324, 16.302], [1.634, 7.988, 13.135], [3.445, 1.716, 14.327], [7.696, 2.114, 19.023], [0.801, 2.035, 17.163], [8.369, 6.598, 14.963]]}, "structure_after_r2SCAN": {"cell_angstrom": [10.5, 10.5, 30.0], "elements": "O O Si O O O O O O O Si O O O Si Si O O Si Si O O Si Si O O Si O Si Si O Si Si Si Si Si O Si Si O Si O Si O O O O O Si O O O O O O Si O O O O O O O Si O O Si O O O O O O Hf Hf Hf O O O Hf O O O O O Hf O O O Hf Hf Hf O O O Hf O O O O O Hf O O O O O O O Hf O O O O Hf O Hf O O Hf Hf O O O Hf O O O O O Hf O Hf Hf Hf Hf O Hf O O O Hf O Hf O O Nb Be Be Be O O O Nb O O O Nb Be Be O O O O Nb O O Nb O O O Be O O O Nb O", "tags": "101000101101001011110110100000111000111111111010111100001000001000010111221122212111221111121222212112122121221211111212211122222221111211122221111111111111111111111111111111111", "positions_angstrom": [[8.7, 8.49, 10.286], [10.096, 2.97, 6.239], [0.424, 0.156, 11.514], [10.276, 7.886, 8.362], [8.275, 9.634, 7.718], [0.673, 5.413, 7.48], [8.346, 5.289, 10.405], [6.567, 9.819, 5.574], [1.208, 6.215, 9.882], [3.447, 7.119, 14.661], [7.968, 6.648, 6.588], [6.799, 5.593, 13.247], [10.433, 0.871, 7.783], [6.603, 4.826, 8.58], [7.252, 7.032, 13.791], [10.237, 1.318, 6.228], [5.702, 3.243, 13.753], [10.125, 1.488, 11.879], [8.527, 1.911, 11.864], [1.482, 4.918, 10.815], [8.426, 7.992, 5.732], [3.626, 1.689, 11.258], [6.686, 4.044, 12.746], [3.906, 7.888, 8.138], [4.187, 7.338, 12.109], [9.047, 0.356, 5.604], [1.273, 0.52, 8.614], [5.052, 3.951, 6.758], [8.095, 9.594, 6.106], [8.754, 8.41, 8.67], [6.127, 4.232, 11.217], [5.044, 7.968, 10.934], [3.188, 2.532, 9.927], [2.573, 0.771, 6.074], [4.541, 2.48, 7.209], [5.128, 10.182, 6.239], [0.981, 6.124, 14.686], [0.934, 6.572, 13.081], [9.14, 8.141, 11.806], [9.999, 6.843, 12.33], [6.722, 5.34, 10.14], [5.69, 9.38, 11.348], [2.211, 6.592, 15.639], [2.75, 4.044, 10.314], [1.762, 5.431, 12.32], [2.347, 10.496, 7.51], [5.592, 0.433, 13.448], [4.578, 6.407, 7.989], [9.228, 3.945, 10.146], [0.119, 4.059, 10.951], [6.132, 6.813, 10.426], [8.367, 2.612, 10.423], [7.896, 7.128, 8.157], [5.435, 1.147, 6.921], [3.135, 2.264, 6.413], [9.962, 4.317, 7.201], [7.785, 8.084, 12.689], [4.354, 2.448, 8.815], [2.32, 7.533, 7.899], [6.473, 6.124, 6.23], [8.878, 5.3, 6.478], [1.109, 0.936, 5.394], [4.104, 8.37, 9.644], [0.96, 6.769, 8.374], [9.624, 3.639, 8.648], [4.681, 8.892, 7.124], [5.628, 5.337, 7.381], [1.866, 1.877, 9.27], [3.78, 10.468, 5.315], [10.133, 9.383, 12.21], [2.407, 2.247, 18.709], [0.806, 10.232, 9.985], [5.961, 5.784, 22.456], [7.216, 2.282, 24.037], [8.947, 4.063, 19.005], [3.608, 0.612, 19.234], [8.684, 5.787, 22.642], [5.962, 2.283, 22.455], [5.924, 0.534, 24.412], [3.437, 7.218, 18.896], [5.922, 7.539, 24.412], [3.369, 5.601, 16.386], [2.772, 9.212, 18.967], [10.098, 5.784, 19.079], [0.669, 4.035, 24.404], [9.8, 7.535, 22.93], [10.394, 9.222, 18.878], [7.312, 7.478, 20.518], [4.794, 0.496, 20.845], [6.213, 2.423, 20.33], [0.3, 9.203, 16.711], [7.218, 9.281, 24.037], [0.294, 9.328, 14.831], [3.436, 2.286, 22.652], [5.964, 9.28, 22.454], [9.799, 4.035, 22.929], [0.67, 0.534, 24.404], [9.178, 4.434, 16.894], [8.686, 9.284, 22.644], [4.883, 5.605, 18.558], [2.074, 3.434, 16.557], [4.548, 7.538, 22.942], [2.385, 5.467, 18.759], [8.366, 7.533, 24.46], [3.111, 4.035, 24.464], [4.786, 7.557, 20.461], [5.923, 4.037, 24.412], [2.112, 3.91, 20.798], [8.363, 4.035, 24.456], [1.961, 9.284, 24.037], [10.048, 3.883, 20.748], [0.669, 7.535, 24.404], [5.281, 10.002, 18.585], [10.364, 2.467, 18.598], [6.083, 5.747, 20.22], [2.086, 0.538, 20.622], [1.07, 2.334, 20.381], [0.712, 5.779, 22.448], [7.391, 4.154, 20.283], [1.962, 5.783, 24.036], [7.218, 5.785, 24.037], [10.137, 7.652, 20.873], [7.313, 0.566, 20.558], [4.984, 4.092, 20.869], [9.799, 0.536, 22.931], [3.434, 9.287, 22.651], [3.11, 0.536, 24.466], [3.435, 5.786, 22.65], [0.709, 2.283, 22.45], [8.365, 0.534, 24.459], [4.55, 0.536, 22.943], [9.981, 0.641, 20.638], [8.953, 7.563, 19.271], [1.2, 9.17, 20.391], [6.237, 9.315, 20.304], [4.55, 4.037, 22.94], [9.304, 7.611, 17.148], [3.593, 3.859, 17.949], [5.217, 10.387, 15.855], [0.711, 9.28, 22.449], [8.682, 2.284, 22.643], [1.963, 2.284, 24.036], [3.108, 7.535, 24.465], [1.111, 5.563, 20.396], [6.466, 5.594, 16.093], [7.335, 1.75, 15.651], [4.986, 6.656, 15.905], [5.114, 9.706, 14.44], [6.424, 10.38, 12.172], [3.352, 7.95, 13.22], [7.722, 0.577, 12.008], [7.832, 9.327, 18.946], [7.652, 5.963, 18.46], [8.766, 0.516, 19.134], [2.136, 7.342, 20.475], [5.995, 7.803, 14.584], [3.736, 9.424, 13.736], [5.584, 1.93, 15.174], [0.915, 9.274, 13.446], [5.2, 9.573, 17.133], [1.752, 7.635, 16.79], [4.853, 2.353, 18.899], [10.084, 2.1, 15.649], [1.682, 0.065, 12.565], [8.369, 6.018, 16.598], [8.089, 3.182, 12.832], [9.192, 0.294, 17.174], [3.593, 0.669, 12.894], [4.818, 3.007, 16.433], [4.82, 8.0, 17.166], [1.547, 0.334, 16.959], [8.779, 1.37, 16.069], [1.719, 7.983, 13.015], [3.48, 1.725, 14.29], [7.842, 2.184, 18.813], [0.893, 2.093, 16.921], [8.456, 6.711, 14.82]]}, "run_times": ["melt and quench of 2 cells with the learned potential PET-MAD, 64 runs (177 atoms): 2,100 to 5,420 s each on 4 vCPUs (AMD EPYC, Intel Xeon).", "r²SCAN relaxation, 127 runs (177 atoms): 115 to 738 s each on 16 vCPUs (AMD EPYC, Intel Xeon).", "HSE06 single point, 4 runs (177 atoms): 435 to 541 s each on 16 vCPUs (AMD EPYC)."]}